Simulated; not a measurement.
{"formula": "Y2Pt3InGa4", "space_group": "P-4m2", "property": "plasma frequency and Fermi velocity", "method": {"name": "r²SCAN", "program": "The DFT code and BoltzTraP2 26.3.1", "known_error": "In our tests on 28 metals, its plasma frequencies missed the measured ones by 13% in the median and were mostly too high, most of all in the magnets Fe and FeSn, at 1.7 and 2.6 times the measured."}, "notes": ["BoltzTraP2 interpolated the bands from 693 irreducible k-points. The sums over the Fermi surface are at 300 K, without spin–orbit coupling. The plasma frequency is Drude's, unscreened. All electrons are taken to have one mean free path λ, which isn't calculated. Correlations that make electrons heavier are left out."], "values": {"plasma_frequency_eV": 4.95, "rms_fermi_velocity_1e5_m_per_s": 6.27, "resistivity_times_mean_free_path_1e-16_ohm_m2": 13.4, "lowest_plasma_frequency_eV": 3.0, "highest_plasma_frequency_eV": 5.68, "resistivity_times_mean_free_path_along_best_axis_1e-16_ohm_m2": 10.2, "resistivity_times_mean_free_path_along_worst_axis_1e-16_ohm_m2": 33.9}, "structure": {"cell": {"a": 4.191, "c": 10.867}, "sites": [["Y", "2g", 0, 0.5, 0.2627], ["Pt", "1a", 0, 0, 0], ["Pt", "2g", 0, 0.5, 0.6287], ["In", "1b", 0.5, 0.5, 0], ["Ga", "1c", 0.5, 0.5, 0.5], ["Ga", "1d", 0, 0, 0.5], ["Ga", "2g", 0, 0.5, 0.8506]], "relaxed_in": "r²SCAN", "starting_structure": "a calculated one from the Alexandria database"}, "ground_state": {"method": "r²SCAN", "program": "dft", "energy_above_hull_meV_per_atom": 54, "magnetic_order": "none"}, "notes_on_the_results": {"notes": ["The plasma frequency is 5.68 eV in the ab plane and 3.00 along c, with a root mean square of 4.95. On their own k-mesh, these sums have 0.46 states per eV and atom at the Fermi level.", "The resistivity times λ is 10.2 × 10⁻¹⁶ Ω m² in the ab plane and 33.9 along c, with a harmonic mean of 13.4."]}, "run_times": {"this_property": ["r²SCAN single point with band energies (10 atoms, 256 k-points, bands at 50 k-points): 28 s on 4 vCPUs (Intel Xeon).", "r²SCAN single point with band energies, 6 runs (10 atoms, 256 k-points): from 14 s (bands at 115 k-points) to 30 s (bands at 320 k-points) on 16 vCPUs (AMD EPYC), summing to 2.3 min.", "BoltzTraP2, band interpolation and Boltzmann transport, 4 runs (10 atoms, 7 bands): from 4 s (50 irreducible k-points) to 7 s (693 irreducible k-points) on 4 vCPUs (AMD EPYC), summing to 21 s.", "Together these used 40 vCPU-minutes."]}}